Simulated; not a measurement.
{"formula": "HfMnRhIr", "space_group": "F-43m", "property": "magnetic moments under pressure", "method": {"name": "r²SCAN, from cells of slightly less and more volume with the shape and atoms relaxed, at 0 K", "program": "dft", "known_error": "In our tests of r²SCAN on three strongly magnetic metals, the net moment's fall with pressure was within 12% of the measured one in two of them, but three times too small in YFe₂, and in 29 crystals whose d ln m/d ln V was 1 or more, another meta-GGA found no magnetic order in half, and typically differed by a factor of two in the rest."}, "notes": ["The values leave out spin–orbit coupling.", "The remaining notes are on the crystal's structure and ground state.", "r²SCAN can give a metal moments that are too large, or that the real one lacks, and can choose the wrong order."], "structure": {"cell": {"a": 6.32}, "sites": [["Hf", "4a", 0, 0, 0], ["Mn", "4b", 0.5, 0.5, 0.5], ["Rh", "4c", 0.25, 0.25, 0.25], ["Ir", "4d", 0.75, 0.75, 0.75]], "relaxed_in": "r²SCAN", "starting_structure": "a calculated one from the Alexandria database"}, "values": {"log_moment_slope_with_log_volume": 0.4, "hydrostatic_bulk_modulus_GPa": 201}, "ground_state": {"method": "r²SCAN", "program": "dft", "energy_above_hull_meV_per_atom": 0, "magnetic_order": "ferromagnetic"}, "notes_on_the_results": {"notes": ["With 2% less and more volume (steps of 0.02 in ln V), and the shape and atoms relaxed, in the same magnetic order, the pressure changes by +4.19 and −3.84 GPa, which is a bulk modulus of 201 GPa.", "The integral of the spin density's size, which is 1.34 μB per atom, changes by −0.78% when squeezed and by +0.81% when stretched, so d ln m/d ln V is 0.40. The net moment changes by −0.015 and +0.011 μB per formula unit."]}, "run_times": {"this_property": ["r²SCAN relaxation in a fixed cell, 3 runs (4 atoms, 15×15×15 k-mesh, spin-polarised, 1 step): 13 to 17 s each on 16 vCPUs (AMD EPYC), summing to 44 s."]}}